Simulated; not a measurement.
{"formula": "SnV2O6", "space_group": "C2/m", "property": "electric field gradients and quadrupole couplings", "method": {"name": "r²SCAN", "program": "dft", "known_error": "In our tests on 74 crystals, none a known magnet or with a U, 83 quadrupole couplings lay typically 10% from the measured ones, but small ones can be far off, and in four salts with nearly degenerate d orbitals Fe's Mössbauer splittings were mostly 1.6 to 3 times too large."}, "notes": ["The gradients are for atoms at rest. Vzz is the tensor's principal value of largest size. A coupling is the size of eQVzz/h, for the isotope's tabulated quadrupole moment Q (Stone, IAEA, INDC(NDS)-0833, 2021). A site's number counts its element's sites in the structure's order.", "Spin–orbit coupling is left out, which can move the gradients at and beside Sn. In our tests it moved some heavy elements' by next to nothing, and Bi's in Bi₂Se₃ by over half.", "The gradients are those of the magnetic state, whose order, uneven filling of the orbitals or slight distortion can give a site a gradient or an asymmetry that the structure's symmetry forbids. Where it makes a site's atoms differ, the largest is given. An NQR line leaves out the hyperfine field of that order, which would split it.", "The remaining notes are on the crystal's structure and ground state.", "Without a U, r²SCAN can turn an insulating oxide or halide with moments into a metal.", "r²SCAN can give a metal moments that are too large, or that the real one lacks, and can choose the wrong order."], "caution": "Some of these results are doubtful; see the notes after them.", "structure": {"cell": {"a": 9.637, "b": 3.471, "c": 6.721, "beta": 116.88}, "sites": [["Sn", "2a", 0, 0, 0], ["V", "4i", 0.1663, 0, 0.6128], ["O", "4i", 0.0211, 0, 0.7076], ["O", "4i", 0.3024, 0, 0.4269], ["O", "4i", 0.3529, 0, 0.8893]], "relaxed_in": "r²SCAN", "starting_structure": "a calculated one from the Alexandria database"}, "values": {"sites": {"Sn": {"Vzz_1e21_V_per_m2": 11.0, "asymmetry": 0.37}, "V": {"Vzz_1e21_V_per_m2": -5.49, "asymmetry": 0.97, "isotope": "51V", "quadrupole_coupling_size_MHz": 6.91, "highest_NQR_line_MHz": 1.33}, "O1": {"Vzz_1e21_V_per_m2": 5.78, "asymmetry": 0.77, "isotope": "17O", "quadrupole_coupling_size_MHz": 3.58, "highest_NQR_line_MHz": 0.982}, "O2": {"Vzz_1e21_V_per_m2": 2.72, "asymmetry": 0.05, "isotope": "17O", "quadrupole_coupling_size_MHz": 1.68, "highest_NQR_line_MHz": 0.504}, "O3": {"Vzz_1e21_V_per_m2": -7.47, "asymmetry": 0.64, "isotope": "17O", "quadrupole_coupling_size_MHz": 4.63, "highest_NQR_line_MHz": 1.3}}}, "ground_state": {"method": "r²SCAN", "program": "dft", "energy_above_hull_meV_per_atom": 88, "magnetic_order": "ferromagnetic", "kind_of_order_is_decided_in_this_method": false}, "notes_on_the_results": {"notes": ["By Löwdin's projections, V's d orbitals hold 3.23 electrons, and dxy + dx²−y² − (dxz + dyz)/2 − dz² is +0.06, with z along the axis of Vzz. These counts move charge from anions to cations, so they compare only between sites with like neighbours, and to about 0.03 electron. A positive imbalance makes Vzz more positive, but uneven p orbitals, which aren't counted, often outweigh it.", "At Sn, O1, O2 and O3, a coarser mesh of k-points may change the gradient by up to a quarter, or by 0.04 × 10²¹ V/m² where it is small.", "Where the asymmetry is near 1, Vzz's sign and axis say little.", "The remaining notes are on the crystal's structure and ground state.", "The magnetic order is undecided, since the lowest states are too close to rank with confidence."]}, "run_times": {"this_property": ["r²SCAN single point with electric field gradients, 2 runs (9 atoms, spin-polarised): 74 s (1,944 k-points) and 1.9 min (4,200 k-points) on 16 vCPUs (AMD EPYC).", "r²SCAN single point (9 atoms, 864 k-points, spin-polarised): 29 s on 16 vCPUs (AMD EPYC).", "Together these used 57 vCPU-minutes."]}}